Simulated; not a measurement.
{"title": "Later ligand exchange, on β-Si₃N₄(0001) with 6.0 NH₂ and 6.0 NH per nm²: first BCl₃ binds at N–H and loses Cl as HCl; and in this step the grafted group loses Cl as HCl to another N–H", "sort": "later ligand exchange", "process": "Steps of this sort occur in a precursor's half-cycle of atomic layer deposition. These molecules and this surface are one of many combinations that were calculated for comparison, and need not be a working process.", "equation": "N–H* + N–BCl₂* → (N)₂BCl* + HCl", "notation": "A star marks what is bound to the surface. The atoms before a grafted atom count the surface's hydrogens that its ligands have taken, and it may be bonded to more.", "surface": "β-Si₃N₄(0001) with 6.0 NH₂ and 6.0 NH per nm², carrying the product of N–H* + BCl₃ → N–BCl₂* + HCl. Its B atom is bonded to one NH of the face's own", "molecules": ["BCl₃, boron trichloride", "HCl, hydrogen chloride"], "series": [{"series": "on several surfaces: first BCl₃ binds at X–H and loses Cl as HCl; and in this step the grafted group loses Cl as HCl to another X–H", "what_changes": "the surface", "here": "β-Si₃N₄(0001) with 6.0 NH₂ and 6.0 NH per nm²"}, {"series": "on β-Si₃N₄(0001) with 6.0 NH₂ and 6.0 NH per nm²: first MCl₃ binds at N–H and loses Cl as HCl; and in this step the grafted group loses Cl as HCl to another N–H", "what_changes": "the central atom M", "here": "B"}, {"series": "on β-Si₃N₄(0001) with 6.0 NH₂ and 6.0 NH per nm²: BCl₃ loses one Cl after another, the first as it arrives from the gas", "what_changes": "the number of ligands already lost", "here": 1}], "method": {"slab": "The slab was cut from the bulk crystal, with five atomic planes. Its lowest layers are held at the bulk's places, and their cut bonds are capped with H. Its top was annealed with the learned potential PET-MAD-S 1.6, and r²SCAN+rVV10 then chose among several forms. The cell has r²SCAN+rVV10's own lattice constants. The crystal's own narrow channels run straight through the slab, to its held back. For this record DFT relaxed all but the 60 held atoms of the slab's 161 (BSi₄₅N₆₉H₄₄Cl₂), in a periodic cell of 13.16 by 13.16 Å at 120° (1.50 nm²) that is 25 Å high. Any DFT that went into making the slab beforehand, as for its lattice constants, was done in our DFT code, another plane-wave PAW code.", "dft": "Plane-wave PAW DFT in VASP 6.6.1, with a cutoff of 500 eV, the Γ point alone, Gaussian smearing of 0.01 eV and a dipole correction. Each gas is one molecule in a box, at the same cutoff. The PAW datasets are VASP's B_GW, Cl_h, H_GW, N_GW_new and Si, whose projectors are applied in real space on slabs. Structures were converged on r²SCAN+rVV10's own forces, to 0.03 eV/Å unless a doubt says otherwise, by our optimiser, in which a learned potential only chooses the next point, or for some of this step's minima by a preconditioned L-BFGS on DFT's forces alone. Each energy is then a single point from a fresh start, with its total moment held at a whole number. Where a closed shell on a slab had orbitals that polarise easily, or a narrow gap, a start with opposed moments was tried too, and a triplet if that won, if the gap was narrow or, in r²SCAN+rVV10, if one atom had filled and empty levels close together. A molecule with a small gap was tried at other total moments. Other methods began from r²SCAN+rVV10's moments, and on a slab kept an open shell's total. The lowest state is given, and that search can miss a lower one. The values in HSE06-D3(BJ), rev-vdW-DF2 and RPBE are such single points on r²SCAN+rVV10's structures, and not those methods' own minima or saddles. RPBE has no dispersion term, so can put a state that dispersion binds, as it does a large adsorbed molecule, far too high. Short launches in RPBE start each run, seed its spins, and print the charges of r²SCAN+rVV10's orbitals, which they then hold still. Their energies and forces, of which VASP can warn, aren't used.", "search": "Paths were searched with the potential PET-MAD (PET-MAD-S 1.6, learned from r²SCAN without spin), with D3(BJ) added. From 32 choices of reacting atoms it relaxed 220 poses with the bonds half made, tried to climb from 32 of them to saddles, and drove the bonds from 20 other starts, and found 37 paths, repeats included. The choices were of these sorts: at an NH bonded to two Si, with that group's own hydrogen; at an NH bonded to two Si, with the proton brought to an NH bonded to one B and one Si; at an NH bonded to two Si, with the proton brought to an NH₂ bonded to one Si; at an NH₂ bonded to one Si, with that group's own hydrogen; at an NH₂ bonded to one Si, with the proton brought to an NH bonded to two Si; at an NH₂ bonded to one Si, with the proton brought to an NH₂ bonded to one Si. A second learned potential made 166 further searches for saddles. 6 of the lowest paths were then tried in DFT. The record gives one that runs downhill from the gas if there is one, and otherwise the lowest, preferring those without side reactions. Each saddle has a negative curvature in DFT, and was followed down on both sides. A lower path, or another reaction altogether, may exist.", "zero_point_terms": "They are harmonic, from the vibrations of 13 atoms at and around the reacting bonds, with all the others held. Each is for r²SCAN+rVV10's own states, and needn't suit a method whose value is between others. DFT's are from central differences of 0.03 Å, which soften the turning of an X–H, so that a free H₂'s or HF's reads up to about 200i cm⁻¹. "}, "known_errors": ["This sort of step missed our check against measurements. Against 4 measured apparent activation energies, of silanes with silica's OH and of water with Al–CH₃, with zero-point terms added, r²SCAN+rVV10 was off by 0.27 eV on average (31% of their mean size), and too low in 2. On the same structures the error was 0.26 eV (30%) in HSE06-D3(BJ), 0.28 eV (33%) in rev-vdW-DF2, 0.48 eV (56%) in RPBE. Of 5 differences over 0.3 eV between those cases, r²SCAN+rVV10 had the right sign in 3, and was off by 0.45 eV (55%) on average. One reference was measured in supercritical CO₂, and one is our slope through two measured rates. No barrier of a metal precursor, or on a nitride, was checked. As a rough test of energies, one molecule's ligand exchanges in r²SCAN+rVV10 released this share of a whole cycle's measured heat, which includes the film's condensation: 72% for Al₂O₃. These checks, and any counts of repeated searches, are from calculations in our DFT code, another code. On our DFT code's structures for 81 cases, VASP's barriers and energies differed from that code's by a mean 0.016 eV in r²SCAN+rVV10 (1.4% of their mean size), by 0.009 eV or less in HSE06-D3(BJ) and RPBE (under 1%), and by 0.031 eV in rev-vdW-DF2 (3%). In the 38 quickest of 64 cases that were repeated whole, r²SCAN+rVV10's values differed by a median 0.013 eV (1%). But three of those searches ended with another path or site, and had values up to fourfold, or 1.5 eV, apart.", "In 97 random steps of this kind, searched with one potential, a second search with twice the tries found a path more than 0.1 eV lower, or one with no barrier, in 16, where barriers averaged 0.9 eV. Three slower ones hadn't ended, and neither search can find a mechanism that wasn't among its routes.", "In our DFT code, a finer k-mesh moved barriers and reaction energies by under 0.01 eV on average (under 1%), and by 0.17 eV at most.", "Energies are electronic ones, extrapolated to no smearing, with no zero-point, thermal or entropy terms and no spin–orbit coupling. They hold for this slab and coverage, and the slab's size wasn't varied for this case."], "doubts": ["Some of these results are doubtful; see the notes after them."], "reacting_bonds": {"site_and_mechanism": "at an NH bonded to two Si, with the proton brought to an NH₂ bonded to one Si (as the search began, since a pair that it drew together doesn't meet on the path)", "bonds_to_form": ["B159–N104"], "bonds_to_break": ["N104–H128", "B159–Cl160"], "pairs_that_the_search_drew_together": ["H128–Cl160", "H128–N141"]}, "outcome": "Two saddles were found on the path.", "values": [{"quantity": "barrier, for a part of the step", "definition": "The energy of saddle 1 less that of the surface before the step. It's the path's largest rise from a minimum to a later saddle.", "eV": {"r²SCAN+rVV10": 1.08, "HSE06-D3(BJ)": 1.1, "rev-vdW-DF2": 1.09, "RPBE": 1.54}, "agreement": "The slab's 3 methods with dispersion span 0.02 eV, or 2% of r²SCAN+rVV10's value.", "zero_point_term_to_add_eV": {"r²SCAN+rVV10": -0.04}}, {"quantity": "reverse barrier, for a part of the step", "definition": "The energy of saddle 1 less that of the path's end. It's the largest such rise on the way back from the path's end.", "eV": {"r²SCAN+rVV10": 1.41, "HSE06-D3(BJ)": 1.44, "rev-vdW-DF2": 1.39, "RPBE": 1.55}, "agreement": "The slab's 3 methods with dispersion span 0.05 eV, or 4% of r²SCAN+rVV10's value.", "zero_point_term_to_add_eV": {"r²SCAN+rVV10": -0.07}}, {"quantity": "reaction energy", "definition": "The energy of the products apart less that of the surface before the step. It's negative where the step releases energy. The surface after was relaxed from this path's end, and may not be in its lowest form.", "eV": {"r²SCAN+rVV10": 0.36, "HSE06-D3(BJ)": 0.36, "rev-vdW-DF2": 0.32, "RPBE": 0.14}, "agreement": "The slab's 3 methods with dispersion agree on the sign, and span 0.04 eV, or 11% of r²SCAN+rVV10's value. RPBE, without dispersion, has the same sign as r²SCAN+rVV10.", "zero_point_term_to_add_eV": {"r²SCAN+rVV10": -0.15}}, {"quantity": "reaction energy before anything leaves", "definition": "The energy of the path's end less that of the surface before the step. At the path's end the acid is a salt, with its proton on N141, 2.9 Å from the halide.", "eV": {"r²SCAN+rVV10": -0.33, "HSE06-D3(BJ)": -0.34, "rev-vdW-DF2": -0.3, "RPBE": -0.01}, "agreement": "The slab's 3 methods with dispersion agree on the sign, and span 0.04 eV, or 12% of r²SCAN+rVV10's value.", "zero_point_term_to_add_eV": {"r²SCAN+rVV10": 0.03}}, {"quantity": "desorption energy of what leaves", "definition": "The energy of the products apart less that of the path's end. It includes the surface's relaxation afterwards, and no barrier to it was searched for. At the path's end the acid is a salt, with its proton on N141, 2.9 Å from the halide.", "eV": {"HSE06-D3(BJ)": 0.7, "rev-vdW-DF2": 0.62, "RPBE": 0.15}, "zero_point_term_to_add_eV": {"r²SCAN+rVV10": -0.17}}], "notes": ["Where two minima follow each other on the path, the saddle between them wasn't located. They can differ in conformation or in bonding.", "A separate search over sites and conformers found no product of this equation alone that lies more than 0.05 eV below this path's.", "No rate is given, since the barrier or the vibrations that were calculated don't support one.", "HSE06-D3(BJ)'s exact exchange is on VASP's coarser grid (PRECFOCK = Fast). "], "states": {"about": "All of these are r²SCAN+rVV10's, unless a key names another method. An atom's number is its place in the cell, and a bonded neighbour is any atom within about 1.3 times the sum of the covalent radii, which at a saddle can be a mere contact. Energies count from the surface before the step, with any arriving gas far away. An imaginary wavenumber is from DFT's curvature along a direction that the optimiser's model gave, so its size is roughly a lower limit. Stiff vibrations are the harmonic ones above 1300 cm⁻¹, of the atoms around the reacting bonds alone. A slab's gap and edges are those of the whole thin slab at its k-points, surface states and underside included, so they aren't the material's own. Where a molecule has no bound empty level, its LUMO is a state of its box. The dipole is the whole cell's, and is positive where its positive end is on top. Bader's charges are from VASP's smooth valence density, in basins that critic2 found, and in tests lay up to 0.23 e from those of our DFT code (about 6% of Si's, and 10% of H's). ", "in_order": [{"state": "the surface before the step", "is": "a minimum", "energy_eV": 0.0, "lengths_Å": {"B159–N104": 3.77, "N104–H128": 1.03, "B159–Cl160": 1.78, "H128–Cl160": 3.55, "H128–N141": 2.12}, "stiff_vibrations_per_cm": [1317, 1444, 1530, 3111, 3297, 3515, 3615], "bonded_neighbours_Å": {"N104": "H128 1.03, Si68 1.72, Si91 1.72", "H128": "N104 1.03", "N141": "H147 1.01, H145 1.01, Si88 1.72", "B159": "N134 1.37, Cl161 1.78, Cl160 1.78", "Cl160": "B159 1.78"}, "bader_charges_e": {"N104": -2.0, "H128": 0.46, "N141": -1.67, "B159": 2.12, "Cl160": -0.73}, "gap_eV": {"r²SCAN+rVV10": 4.03, "HSE06-D3(BJ)": 4.54}, "band_edges_from_the_vacuum_eV": {"r²SCAN+rVV10": {"highest_filled": -4.91, "lowest_empty": -0.89}, "HSE06-D3(BJ)": {"highest_filled": -5.54, "lowest_empty": -1.0}}, "dipole_e_Å": 0.2}, {"state": "the path's start", "is": "a minimum", "energy_eV": 0.0, "lengths_Å": {"B159–N104": 3.78, "N104–H128": 1.03, "B159–Cl160": 1.78, "H128–Cl160": 5.27, "H128–N141": 2.12}}, {"state": "saddle 1", "is": "a saddle", "energy_eV": 1.08, "lengths_Å": {"B159–N104": 2.16, "N104–H128": 1.03, "B159–Cl160": 1.84, "H128–Cl160": 2.56, "H128–N141": 2.09}, "angles_deg": {"H128–N104–B159": 83, "Cl160–B159–N104": 100}, "imaginary_wavenumber_per_cm": 284, "stiff_vibrations_per_cm": [1338, 1532, 3220, 3529, 3555, 3660], "bonded_neighbours_Å": {"N104": "H128 1.03, Si68 1.78, Si91 1.79", "H128": "N104 1.03", "N141": "H147 1.01, H145 1.01, Si88 1.70", "B159": "N134 1.41, Cl161 1.82, Cl160 1.84", "Cl160": "B159 1.84"}, "bader_charges_e": {"N104": -1.95, "H128": 0.47, "N141": -1.68, "B159": 2.09, "Cl160": -0.73}, "gap_eV": {"r²SCAN+rVV10": 4.1, "HSE06-D3(BJ)": 4.62}, "dipole_e_Å": 0.2}, {"state": "intermediate 1", "is": "a minimum", "energy_eV": 0.73, "lengths_Å": {"B159–N104": 1.62, "N104–H128": 1.04, "B159–Cl160": 2.02, "H128–Cl160": 2.58, "H128–N141": 2.12}}, {"state": "intermediate 2", "is": "a minimum", "energy_eV": 0.81, "lengths_Å": {"B159–N104": 1.53, "N104–H128": 1.07, "B159–Cl160": 2.86, "H128–Cl160": 2.94, "H128–N141": 1.92}}, {"state": "saddle 2", "is": "a saddle", "energy_eV": 0.87, "lengths_Å": {"B159–N104": 1.5, "N104–H128": 1.22, "B159–Cl160": 3.08, "H128–Cl160": 3.05, "H128–N141": 1.48}, "angles_deg": {"H128–N104–B159": 93, "Cl160–B159–N104": 104}, "imaginary_wavenumber_per_cm": 754, "stiff_vibrations_per_cm": [1405, 1473, 1542, 1579, 3483, 3544, 3555], "bonded_neighbours_Å": {"N104": "H128 1.22, B159 1.50, Si91 1.85, Si68 1.87", "H128": "N104 1.22", "N141": "H147 1.01, H145 1.01, Si88 1.72", "B159": "N134 1.39, N104 1.50, Cl161 1.80", "Cl160": "none"}, "bader_charges_e": {"N104": -2.14, "H128": 0.49, "N141": -1.65, "B159": 2.2, "Cl160": -0.79}, "gap_eV": {"r²SCAN+rVV10": 4.34, "HSE06-D3(BJ)": 4.84}, "dipole_e_Å": -0.32}, {"state": "the path's end", "is": "a minimum", "energy_eV": -0.33, "lengths_Å": {"B159–N104": 1.43, "N104–H128": 2.77, "B159–Cl160": 4.74, "H128–Cl160": 2.95, "H128–N141": 1.03}, "stiff_vibrations_per_cm": [1379, 1398, 1590, 1618, 2979, 3255, 3441, 3560], "bonded_neighbours_Å": {"N104": "B159 1.43, Si91 1.76, Si68 1.77", "H128": "N141 1.03", "N141": "H145 1.02, H128 1.03, H147 1.05, Si88 1.83", "B159": "N134 1.40, N104 1.43, Cl161 1.83", "Cl160": "none"}, "bader_charges_e": {"N104": -2.3, "H128": 0.52, "N141": -1.53, "B159": 2.19, "Cl160": -0.81}, "gap_eV": {"r²SCAN+rVV10": 4.35, "HSE06-D3(BJ)": 4.92}, "dipole_e_Å": -0.42}, {"state": "the surface after the step", "is": "a minimum", "lengths_Å": {"B159–N104": 1.42}, "stiff_vibrations_per_cm": [1373, 1572, 3507, 3564, 3593], "bonded_neighbours_Å": {"N104": "B159 1.42, Si91 1.75, Si68 1.76", "N141": "H145 1.01, H147 1.01, Si88 1.70", "B159": "N134 1.41, N104 1.42, Cl161 1.84"}, "bader_charges_e": {"N104": -2.29, "N141": -1.71, "B159": 2.19}, "gap_eV": {"r²SCAN+rVV10": 3.99, "HSE06-D3(BJ)": 4.46}, "band_edges_from_the_vacuum_eV": {"r²SCAN+rVV10": {"highest_filled": -4.7, "lowest_empty": -0.71}, "HSE06-D3(BJ)": {"highest_filled": -5.32, "lowest_empty": -0.86}}, "dipole_e_Å": 0.37}, {"state": "the leaving gas", "is": "a molecule of HCl", "lengths_Å": {"H128–Cl160": 1.28}, "stiff_vibrations_per_cm": [2974], "bonded_neighbours_Å": {"H128": "Cl160 1.28", "Cl160": "H128 1.28"}, "bader_charges_e": {"H128": 0.3, "Cl160": -0.3}, "homo_lumo_gap_eV": {"r²SCAN+rVV10": 7.79, "HSE06-D3(BJ)": 8.31}}]}, "structures": {"about": "Positions in Å of the reacting groups and the atoms that hold them, with the vacuum along +z. The slab is periodic in its plane, so two bonded atoms may be printed a cell apart. The minima and saddles are r²SCAN+rVV10's.", "the path's start": "Si68 2.68 7.40 11.55; Si88 3.90 4.02 13.02; Si91 1.14 5.16 13.02; N104 2.21 6.51 12.94; H128 3.01 6.37 13.56; N134 1.92 8.86 14.40; N141 4.33 4.94 14.41; H145 3.85 4.70 15.27; H147 5.31 5.15 14.57; B159 2.10 9.03 15.75; Cl160 2.17 10.61 16.57; Cl161 2.27 7.61 16.82", "saddle 1": "Si68 2.67 7.41 11.59; Si88 3.91 3.97 13.02; Si91 1.13 5.15 13.04; N104 2.24 6.55 13.10; H128 3.13 6.18 13.46; N134 1.66 8.93 14.48; N141 4.35 4.80 14.44; H145 3.76 4.81 15.25; H147 5.29 5.11 14.62; B159 2.33 7.76 14.89; Cl160 4.15 7.81 15.15; Cl161 1.59 6.84 16.27", "saddle 2": "Si68 2.68 7.42 11.59; Si88 3.87 3.99 12.96; Si91 1.07 5.10 13.03; N104 2.18 6.57 13.17; H128 3.15 6.01 13.66; N134 1.92 8.83 14.32; N141 4.09 5.07 14.29; H145 3.59 4.86 15.15; H147 4.95 5.56 14.53; B159 1.98 7.45 14.38; Cl160 4.80 7.68 15.60; Cl161 1.75 6.71 16.00", "the path's end": "Si68 2.66 7.41 11.57; Si88 3.88 3.99 12.94; Si91 1.11 5.17 13.03; N104 2.10 6.62 13.05; H128 3.81 5.46 14.88; N134 2.09 8.81 14.27; N141 4.42 4.70 14.54; H145 4.31 3.97 15.25; H147 5.38 5.09 14.71; B159 2.14 7.41 14.24; Cl160 6.28 6.29 16.25; Cl161 2.34 6.66 15.90"}, "notes_on_the_results": {"doubts": ["B159–Cl160 parted between intermediate 1 and intermediate 2, where no saddle was located, so the saddles given are those of other parts of the step."]}, "run_times": ["search for the lowest product with the learned potential PET-MAD and D3(BJ), 2 runs (161 to 163 atoms): 568 to 859 s each on 16 vCPUs (AMD EPYC, AMD EPYC 9755).", "first guesses at the step's saddles with the learned potential PET-MAD and D3(BJ), 2 runs (161 to 163 atoms): 565 to 690 s each on 16 vCPUs (AMD EPYC).", "relaxations with a learned potential, and not DFT, 2 runs (159 to 161 atoms): 11 to 38 s each on one shared H100.", "checks of the proposed structures with the learned potential PET-MAD and D3(BJ), 3 runs (161 to 163 atoms): 54 to 244 s each on 8 vCPUs (AMD EPYC, AMD EPYC 9755, Intel Xeon).", "r²SCAN+rVV10 relaxation in VASP, with the learned potential PET-MAD choosing the steps, 4 runs (159 to 161 atoms): 330 to 809 s each on 32 vCPUs (AMD EPYC, Intel Xeon).", "r²SCAN+rVV10 single point in VASP, after a rough start in RPBE, 15 runs (159 to 161 atoms): 250 to 1,145 s each on 32 vCPUs (AMD EPYC, Intel Xeon).", "r²SCAN+rVV10 relaxation of a molecule in VASP, with the learned potential PET-MAD choosing the steps (4 atoms): 182 s on 8 vCPUs (AMD EPYC).", "r²SCAN+rVV10 single point of a molecule in VASP, after a rough start in RPBE, 2 runs (2 to 4 atoms): 108 to 154 s each on 8 vCPUs (AMD EPYC).", "search for the step's paths with the learned potential PET-MAD and D3(BJ) (161 atoms): 10,192 s on 16 vCPUs (AMD EPYC).", "searches for saddles and their ends with a learned potential, and not DFT, 3 runs (161 atoms): 32 to 325 s each on one shared H100.", "turning groups about their bonds, with no energies: 3 s on 4 vCPUs (AMD EPYC).", "r²SCAN+rVV10 search for saddles and their ends in VASP, with the learned potential PET-MAD choosing the steps (161 atoms): 33,620 s on 32 vCPUs (AMD EPYC).", "r²SCAN+rVV10 relaxation in VASP, by a preconditioned L-BFGS, 5 runs (159 atoms): 1,397 to 4,042 s each on 32 vCPUs (AMD EPYC).", "r²SCAN+rVV10 relaxation of a molecule in VASP, by a preconditioned L-BFGS (2 atoms): 60 s on 8 vCPUs (AMD EPYC).", "rev-vdW-DF2 single point of a molecule in VASP, after a rough start in RPBE (2 atoms): 38 s on 8 vCPUs (AMD EPYC).", "RPBE single point of a molecule in VASP, after a rough start in RPBE (2 atoms): 19 s on 8 vCPUs (AMD EPYC).", "HSE06-D3(BJ) single point of a molecule in VASP, after a rough start in RPBE (2 atoms): 26 s on 8 vCPUs (AMD EPYC).", "rev-vdW-DF2 single point in VASP, after a rough start in RPBE, 5 runs (159 to 161 atoms): 277 to 724 s each on 16 vCPUs (AMD EPYC, Intel Xeon).", "RPBE single point in VASP, after a rough start in RPBE, 5 runs (159 to 161 atoms): 170 to 691 s each on 16 vCPUs (AMD EPYC).", "HSE06-D3(BJ) single point in VASP, after a rough start in RPBE, 5 runs (159 to 161 atoms): 439 to 667 s each on 32 vCPUs (AMD EPYC, Intel Xeon).", "r²SCAN+rVV10 force constants by finite differences in VASP, 5 runs (159 to 161 atoms): 4,208 to 12,105 s each on 32 vCPUs (AMD EPYC, Intel Xeon).", "r²SCAN+rVV10 force constants by finite differences in VASP (2 atoms): 317 s on 8 vCPUs (AMD EPYC)."]}